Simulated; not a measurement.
{"formula": "BaCu2Se2", "space_group": "I4/mmm", "property": "infrared spectrum", "method": {"name": "r²SCAN, from the harmonic vibrations at Γ and the Born charges", "program": "dft", "known_error": "In our tests of r²SCAN on 200 measured infrared and Raman lines of 41 crystals, half of the frequencies were within 1.6% and nine in ten within 7%, soft ones worst, but no intensity was compared with a measurement."}, "notes": ["By symmetry, the optical modes are A1g + B1g + 2Eg, seen in Raman spectra alone; and 2A2u + 2Eu, seen in infrared spectra alone.", "Only a few kinds of bond are examined in naming a mode's motion, so it may also stretch others.", "The lines are at their harmonic, transverse frequencies. Stability away from Γ wasn't calculated. Intensities are areas, averaged over directions and for a mole of the formula as it's written. A relative one has the largest as 100, and is null where symmetry forbids the line. Brackets give the direction of the field that is absorbed. Only the main shares of the kinetic energy are given.", "The remaining notes are on the crystal's structure and ground state.", "A real form can lie above another if it is made at high pressure or temperature. DFT can also misrank two forms, as r²SCAN puts rutile above anatase, and hcp Co above bcc.", "r²SCAN puts Cu's and Ag's filled d levels too high, so such a compound's gap is typically 0.6 to 1.1 eV too narrow, and can close."], "values": {"infrared_active_lines": 4, "strongest_line_cm-1": 113, "its_intensity_km_per_mol": 518, "total_intensity_km_per_mol": 881, "highest_polar_longitudinal_frequency_cm-1": 166, "lines": [{"frequency_cm-1": 46, "symmetry": "Eg", "relative_intensity": null, "raman_active": true, "kinetic_energy": "Cu 69%, Se 31%"}, {"frequency_cm-1": 71, "symmetry": "Eu (⊥ c)", "relative_intensity": 14, "raman_active": false, "kinetic_energy": "Ba 62%, Cu 34%"}, {"frequency_cm-1": 86, "symmetry": "A2u (∥ c)", "relative_intensity": 39, "raman_active": false, "kinetic_energy": "Ba 66%, Se 26%"}, {"frequency_cm-1": 98, "symmetry": "B1g", "relative_intensity": null, "raman_active": true, "kinetic_energy": "Cu 100%"}, {"frequency_cm-1": 113, "symmetry": "Eu (⊥ c)", "relative_intensity": 100, "raman_active": false, "kinetic_energy": "Se 58%, Cu 36%", "motion": "stretches Cu–Se"}, {"frequency_cm-1": 137, "symmetry": "A2u (∥ c)", "relative_intensity": 16, "raman_active": false, "kinetic_energy": "Cu 62%, Se 37%", "motion": "stretches Cu–Se"}, {"frequency_cm-1": 156, "symmetry": "Eg", "relative_intensity": null, "raman_active": true, "kinetic_energy": "Se 69%, Cu 31%", "motion": "stretches Cu–Se"}, {"frequency_cm-1": 182, "symmetry": "A1g", "relative_intensity": null, "raman_active": true, "kinetic_energy": "Se 100%"}]}, "structure": {"cell": {"a": 4.038, "c": 13.185}, "sites": [["Ba", "2a", 0, 0, 0], ["Cu", "4d", 0, 0.5, 0.25], ["Se", "4e", 0, 0, 0.3621]], "relaxed_in": "r²SCAN", "starting_structure": "a measured one from the Crystallography Open Database"}, "ground_state": {"method": "r²SCAN", "program": "dft", "energy_above_hull_meV_per_atom": 28, "magnetic_order": "none"}, "notes_on_the_results": {"notes": ["The Born charges, as means over directions and each element's atoms, are 3.50 for Ba, 0.93 for Cu and −2.68 for Se. A line's dipole needn't follow from the mean Born charges, since their principal values run from 0.58 to 1.10 for Cu.", "The remaining notes are on the crystal's structure and ground state.", "Another structure of this formula, a measured one (COD 1521194) in space group Pnma, lies 27 meV per atom below the crystal."]}, "run_times": {"this_property": ["r²SCAN DFPT Γ-point phonons, permittivity and Born charges with their ground state (5 atoms, 400 k-points, 2,025-point k-mesh for the density and further k-points of its own for the field's response): 2.7 min on 4 vCPUs (Intel Xeon Platinum 8488C)."]}}